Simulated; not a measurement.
{"formula": "Nb2VFe", "space_group": "P4/mmm", "property": "electric field gradients and quadrupole couplings", "method": {"name": "r²SCAN", "program": "dft", "known_error": "In our tests on 74 crystals, none a known magnet or with a U, 83 quadrupole couplings lay typically 10% from the measured ones, but small ones can be far off, and in four salts with nearly degenerate d orbitals Fe's Mössbauer splittings were mostly 1.6 to 3 times too large."}, "notes": ["The gradients are for atoms at rest. Vzz is the tensor's principal value of largest size. A coupling is the size of eQVzz/h, for the isotope's tabulated quadrupole moment Q (Stone, IAEA, INDC(NDS)-0833, 2021).", "The gradients are those of the magnetic state, whose order, uneven filling of the orbitals or slight distortion can give a site a gradient or an asymmetry that the structure's symmetry forbids. Where it makes a site's atoms differ, the largest is given. An NQR line leaves out the hyperfine field of that order, which would split it.", "The remaining notes are on the crystal's structure and ground state.", "r²SCAN puts the magnetic metals Cr, Fe and Co too low in energy beside many of their compounds, so one that has been made can seem unstable, most of all where that element is among its competing phases.", "r²SCAN can give a metal moments that are too large, or that the real one lacks, and can choose the wrong order."], "caution": "Some of these results are doubtful; see the notes after them.", "structure": {"cell": {"a": 4.377, "c": 3.122}, "sites": [["Nb", "2e", 0, 0.5, 0.5], ["V", "1a", 0, 0, 0], ["Fe", "1c", 0.5, 0.5, 0]], "relaxed_in": "r²SCAN", "starting_structure": "a calculated one from the Alexandria database"}, "values": {"sites": {"Nb": {"Vzz_1e21_V_per_m2": 1.75, "asymmetry": 0.81, "Vzz_axis": "at right angles to c", "isotope": "93Nb", "quadrupole_coupling_size_MHz": 13.5, "highest_NQR_line_MHz": 2.13}, "V": {"Vzz_1e21_V_per_m2": -1.95, "asymmetry": 0.0, "isotope": "51V", "quadrupole_coupling_size_MHz": 2.45, "highest_NQR_line_MHz": 0.524}, "Fe": {"Vzz_1e21_V_per_m2": 2.86, "asymmetry": 0.0}}}, "ground_state": {"method": "r²SCAN", "program": "dft", "energy_above_hull_meV_per_atom": 104, "magnetic_order": "antiferromagnetic"}, "notes_on_the_results": {"notes": ["By Löwdin's projections, Nb's d orbitals hold 4.46 electrons, and dxy + dx²−y² − (dxz + dyz)/2 − dz² is −0.15, with z along the axis of Vzz. These counts move charge from anions to cations, so they compare only between sites with like neighbours, and to about 0.03 electron. A positive imbalance makes Vzz more positive, but uneven p orbitals, which aren't counted, often outweigh it.", "At V and Fe, a coarser mesh of k-points may change the gradient by up to a quarter, or by 0.04 × 10²¹ V/m² where it is small.", "Where the asymmetry is near 1, Vzz's sign and axis say little."]}, "run_times": {"this_property": ["r²SCAN single point with electric field gradients, 2 runs (8 atoms, spin-polarised): 40 s (1,536 k-points) and 68 s (3,328 k-points) on 16 vCPUs (Intel Xeon).", "r²SCAN single point (8 atoms, 704 k-points, spin-polarised): 81 s on 4 vCPUs (Intel Xeon).", "Together these used 34 vCPU-minutes."]}}